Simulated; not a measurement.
{"material": "amorphous SiO₂/largely crystalline HfO₂ with an oxide layer of 50% Ba and 50% Pa", "family": "dipole layers between amorphous silica and largely crystalline hafnia", "design": {"dopant": "Ba", "codopant": "Pa", "share": 50}, "added_cations_1e14_per_cm2": {"Ba": 3.63, "Pa": 3.63}, "method": "Learned potentials made this structure. NEP89 quenched the two films, and PET-MAD relaxed them, and then, with every mass set to 25 u, melted the middle of the stack at 5000 K, held it at 3200 K for 4.5 ps, cooled it to 1400 K in 9 ps and then to 100 K, and relaxed it. r²SCAN at 500 eV (PAW, Γ point, dipole correction) then relaxed it for up to 12 steps, towards 0.12 eV/Å. Atoms tagged 0 stayed where the potentials put them, and those tagged 2 moved as one body. The undoped stacks' and crystalline oxides' values were calculated beforehand in the DFT code, with the same PAW files. A threshold shift is the vacuum step of a blank, which is the same stack with a layer of HfO₂, less this stack's.", "check_against_measurements": "This method missed its check: for six elements, differences between mean shifts were 0.32 V off, where 0.25 was allowed and predicting no change gives 0.44. That supports a large change's direction, and not its size. The other quantities are unchecked. No measured shift was compared for Ba. No measured shift was compared for Pa.", "limits": "There is no silicon channel, gate metal or fixed charge, and the layer was put at the interface by hand. The potentials have no explicit long-range electrostatics. PET-MAD's energies favour large dipoles more than r²SCAN's do, so it probably exaggerates differences between layers. The slab's free faces can set its gap. The melt's height is fixed by an assumed volume for each oxide, which the added thickness mostly repeats.", "note": "This is one small glass. Its step scatters from glass to glass by 0.6 to 1.2 V, depending on the layer, so only the mean of many is a prediction. A state's shares are as the DFT code divides it among the atoms, and another division would give other shares.", "zero_of_the_shifts": "The blank only adds HfO₂ to HfO₂, which should shift nothing, yet its vacuum step lies 0.26 ± 0.05 V from that of the stack with no layer, for an unknown cause. So the zero of these shifts is unsure by about that much, and those from the blank were mostly more negative than the measured ones.", "threshold_shift_of_all_cells_V": {"mean": -0.665, "standard_error": 0.073, "cells": 128, "mean_from_the_stack_with_no_layer": -0.401}, "r2SCAN": {"vacuum_step_hafnia_less_silica_eV": 0.072, "slab_gap_eV": 2.672, "highest_filled_state_shares": {"O": 0.94, "Si": 0.0, "Hf": 0.04, "Pa": 0.02, "Ba": 0.0}, "lowest_empty_state_shares": {"O": 0.1, "Si": 0.0, "Hf": 0.0, "Pa": 0.89, "Ba": 0.01}, "threshold_shift_V": -1.849, "largest_force_left_eV_per_angstrom": 0.087, "dopants": {"Ba": {"effective_coordination_number": 6.51, "oxygen_bond_angstrom": 2.721, "share_of_its_oxygens_on_Si": 0.68, "share_of_its_oxygens_on_Hf": 0.43}, "Pa": {"effective_coordination_number": 5.85, "oxygen_bond_angstrom": 2.191, "share_of_its_oxygens_on_Si": 0.33, "share_of_its_oxygens_on_Hf": 0.62}}, "Si_O_Si_bridges": 39, "oxygens_on_one_Si": 18, "O_O_bonds": 0}, "structure_from_the_learned_potentials": {"cell_angstrom": [10.5, 10.5, 30.0], "elements": "O O Si O Si Si Si O O O O Si O O O O O O O Si O Si O Si O Si Si O O Si O Si O O O O O Si O O Si O Si Si O O Si O O O O Si Si O O O Si O Si O O O O O O O O Si O Si Si O O O O O Hf O O Hf Hf Hf O O Hf O O O O O Hf O O Hf Hf Hf Hf O O O O O Hf O Hf O O O Hf O O O O O O O Hf Hf Hf Hf Hf O Hf Hf O O O O O O Hf O O Hf O O O Hf O O Hf O O O Pa Pa Ba O O Ba Ba O O O Ba O O O O O O O Pa O O Pa", "tags": "1010111001001001011010101001001001000011101110100000010011100111011000101121211111112112222112121211112112212112222211111121211111112111122111111111111111111111111111", "positions_angstrom": [[3.542, 1.225, 10.067], [4.858, 1.587, 7.718], [4.969, 6.734, 9.658], [4.294, 5.002, 6.796], [1.331, 0.987, 12.397], [4.212, 1.021, 11.643], [4.768, 3.872, 17.151], [9.667, 4.363, 6.201], [8.791, 8.791, 8.344], [1.098, 2.289, 11.469], [9.619, 6.216, 7.864], [8.195, 3.984, 6.822], [4.046, 5.816, 10.6], [8.882, 0.385, 5.25], [7.023, 5.058, 6.466], [9.698, 3.776, 10.487], [2.601, 3.229, 5.985], [2.946, 0.98, 12.703], [7.506, 2.219, 10.309], [2.325, 1.642, 6.086], [2.204, 7.254, 11.808], [7.65, 1.052, 6.095], [6.816, 10.132, 15.05], [9.894, 7.629, 8.601], [7.114, 10.104, 11.004], [5.708, 5.776, 7.053], [1.197, 8.036, 6.325], [10.466, 4.034, 13.027], [0.794, 8.129, 7.922], [0.125, 5.529, 6.77], [5.721, 7.877, 10.496], [8.999, 10.402, 8.35], [2.305, 1.253, 7.689], [3.281, 5.004, 13.032], [0.942, 1.291, 5.343], [7.701, 0.554, 7.647], [5.988, 5.991, 8.641], [3.509, 1.893, 8.596], [4.584, 9.91, 11.555], [0.67, 1.112, 13.843], [2.783, 5.709, 11.704], [0.524, 9.231, 5.472], [6.001, 9.084, 11.558], [6.204, 8.684, 14.608], [10.035, 6.518, 13.668], [8.339, 3.732, 8.418], [9.683, 5.015, 14.088], [3.242, 3.494, 8.605], [4.696, 9.592, 7.162], [5.389, 7.23, 6.392], [7.774, 2.646, 6.043], [4.857, 0.524, 6.46], [4.173, 8.086, 7.069], [7.261, 4.8, 10.79], [3.883, 7.493, 8.563], [3.593, 0.827, 5.477], [8.118, 3.727, 10.042], [5.01, 2.535, 18.093], [0.428, 3.769, 11.47], [1.544, 5.079, 7.43], [6.196, 0.616, 5.562], [8.743, 1.219, 12.367], [5.288, 2.033, 12.077], [1.543, 4.856, 11.034], [0.556, 6.672, 5.704], [9.273, 0.391, 9.85], [5.808, 3.581, 15.933], [10.387, 0.167, 5.83], [2.803, 8.039, 6.209], [2.924, 4.26, 7.2], [8.122, 0.879, 10.926], [10.269, 0.291, 7.44], [4.81, 2.823, 21.581], [8.206, 0.92, 21.926], [5.904, 4.478, 22.927], [4.197, 0.976, 15.944], [1.629, 6.224, 23.904], [4.773, 6.2, 21.498], [4.963, 5.424, 17.686], [1.035, 5.898, 20.347], [7.294, 1.239, 19.289], [8.4, 3.556, 16.131], [2.942, 1.226, 20.046], [8.371, 8.01, 21.91], [9.314, 0.976, 23.681], [7.394, 3.014, 20.265], [4.828, 9.609, 21.474], [5.902, 0.978, 22.934], [8.1, 2.726, 24.028], [2.958, 7.976, 23.865], [6.792, 6.23, 22.308], [3.435, 10.12, 18.237], [7.547, 2.058, 14.923], [1.629, 9.722, 23.907], [3.884, 7.914, 22.086], [6.792, 2.727, 22.309], [1.157, 2.503, 20.45], [8.098, 6.22, 24.024], [7.098, 6.17, 20.236], [8.141, 4.625, 14.326], [6.245, 0.062, 17.846], [0.663, 8.14, 20.611], [9.316, 4.476, 23.669], [0.509, 0.637, 20.65], [5.126, 9.624, 19.321], [2.954, 0.974, 23.855], [10.377, 2.718, 22.965], [2.856, 7.83, 16.677], [6.792, 9.728, 22.312], [8.326, 4.623, 21.943], [2.288, 6.338, 22.01], [8.097, 9.722, 24.034], [10.376, 6.224, 22.968], [10.376, 9.722, 22.977], [5.901, 7.978, 22.936], [0.589, 4.471, 24.741], [3.806, 4.485, 21.983], [3.982, 1.03, 21.975], [6.157, 1.352, 16.29], [8.404, 4.769, 19.824], [6.878, 6.778, 17.427], [5.569, 0.916, 20.202], [9.314, 7.976, 23.677], [1.827, 9.779, 19.977], [2.956, 4.478, 23.853], [9.853, 2.146, 16.08], [7.635, 2.246, 17.544], [2.464, 9.703, 22.02], [1.163, 2.163, 18.432], [3.424, 8.159, 19.921], [3.108, 1.638, 17.919], [7.142, 9.423, 20.203], [0.588, 0.976, 24.75], [10.386, 0.729, 17.482], [5.46, 7.877, 18.275], [7.989, 5.014, 17.663], [1.756, 6.242, 18.568], [1.628, 2.723, 23.902], [0.588, 7.97, 24.749], [1.751, 0.715, 16.47], [3.574, 6.93, 18.229], [9.678, 6.411, 19.612], [10.386, 4.1, 20.258], [2.371, 2.593, 22.105], [9.031, 0.497, 14.356], [2.893, 9.692, 15.493], [0.164, 7.301, 16.559], [10.253, 7.661, 10.186], [1.407, 8.716, 14.329], [5.953, 4.302, 12.864], [2.318, 9.283, 9.741], [9.03, 0.302, 18.927], [0.623, 9.435, 18.353], [2.495, 4.357, 20.375], [2.006, 3.292, 14.732], [10.254, 4.725, 15.592], [6.42, 8.447, 12.986], [3.182, 3.594, 16.895], [0.986, 10.099, 11.658], [9.644, 9.976, 16.036], [9.215, 9.117, 13.199], [6.703, 7.438, 15.545], [9.193, 8.607, 19.831], [4.583, 8.814, 14.699], [8.371, 7.941, 17.936], [0.283, 8.116, 12.441]]}, "structure_after_r2SCAN": {"cell_angstrom": [10.5, 10.5, 30.0], "elements": "O O Si O Si Si Si O O O O Si O O O O O O O Si O Si O Si O Si Si O O Si O Si O O O O O Si O O Si O Si Si O O Si O O O O Si Si O O O Si O Si O O O O O O O O Si O Si Si O O O O O Hf O O Hf Hf Hf O O Hf O O O O O Hf O O Hf Hf Hf Hf O O O O O Hf O Hf O O O Hf O O O O O O O Hf Hf Hf Hf Hf O Hf Hf O O O O O O Hf O O Hf O O O Hf O O Hf O O O Pa Pa Ba O O Ba Ba O O O Ba O O O O O O O Pa O O Pa", "tags": "1010111001001001011010101001001001000011101110100000010011100111011000101121211111112112222112121211112112212112222211111121211111112111122111111111111111111111111111", "positions_angstrom": [[3.542, 1.239, 10.066], [4.858, 1.587, 7.718], [4.956, 6.716, 9.656], [4.294, 5.002, 6.796], [1.254, 1.035, 12.296], [4.162, 1.011, 11.649], [4.644, 3.947, 17.019], [9.667, 4.363, 6.201], [8.791, 8.791, 8.344], [1.061, 2.37, 11.404], [9.619, 6.216, 7.864], [8.195, 3.984, 6.822], [3.997, 5.819, 10.579], [8.882, 0.385, 5.25], [7.023, 5.058, 6.466], [9.575, 3.769, 10.497], [2.601, 3.229, 5.985], [2.859, 1.029, 12.649], [7.361, 2.222, 10.192], [2.325, 1.642, 6.086], [2.147, 7.289, 11.751], [7.65, 1.052, 6.095], [6.747, 10.18, 14.958], [9.894, 7.629, 8.601], [7.019, 10.124, 10.936], [5.708, 5.776, 7.053], [1.197, 8.036, 6.325], [10.414, 4.17, 12.943], [0.794, 8.129, 7.922], [0.125, 5.529, 6.77], [5.699, 7.874, 10.475], [8.999, 10.402, 8.35], [2.305, 1.253, 7.689], [3.122, 4.983, 12.954], [0.942, 1.291, 5.343], [7.701, 0.554, 7.647], [5.988, 5.991, 8.641], [3.509, 1.893, 8.596], [4.499, 9.891, 11.531], [0.512, 1.151, 13.698], [2.683, 5.732, 11.629], [0.524, 9.231, 5.472], [5.934, 9.095, 11.521], [6.096, 8.739, 14.56], [9.894, 6.631, 13.632], [8.339, 3.732, 8.418], [9.557, 5.106, 13.987], [3.242, 3.494, 8.605], [4.696, 9.592, 7.162], [5.389, 7.23, 6.392], [7.774, 2.646, 6.043], [4.857, 0.524, 6.46], [4.173, 8.086, 7.069], [7.134, 4.792, 10.759], [3.883, 7.493, 8.563], [3.593, 0.827, 5.477], [8.01, 3.729, 10.02], [4.884, 2.593, 17.926], [0.358, 3.833, 11.399], [1.544, 5.079, 7.43], [6.196, 0.616, 5.562], [8.615, 1.329, 12.277], [5.291, 1.941, 12.133], [1.446, 4.923, 10.894], [0.556, 6.672, 5.704], [9.211, 0.428, 9.841], [5.68, 3.682, 15.794], [10.387, 0.167, 5.83], [2.803, 8.039, 6.209], [2.924, 4.26, 7.2], [8.007, 0.919, 10.858], [10.269, 0.291, 7.44], [4.584, 2.911, 21.369], [7.964, 1.008, 21.706], [5.664, 4.567, 22.721], [4.035, 1.102, 15.779], [1.389, 6.313, 23.697], [4.546, 6.291, 21.266], [4.831, 5.475, 17.594], [0.804, 5.984, 20.187], [7.122, 1.303, 19.15], [8.234, 3.625, 15.979], [2.771, 1.27, 19.83], [8.126, 8.088, 21.704], [9.074, 1.064, 23.475], [7.186, 3.095, 20.087], [4.599, 9.696, 21.276], [5.662, 1.066, 22.728], [7.86, 2.814, 23.822], [2.718, 8.065, 23.659], [6.552, 6.319, 22.102], [3.289, 10.201, 17.944], [7.376, 2.136, 14.77], [1.389, 9.81, 23.701], [3.657, 8.004, 21.898], [6.552, 2.816, 22.103], [0.963, 2.612, 20.245], [7.858, 6.309, 23.818], [6.866, 6.252, 19.982], [8.017, 4.69, 14.156], [6.074, 0.14, 17.688], [0.455, 8.232, 20.445], [9.076, 4.565, 23.462], [0.325, 0.747, 20.452], [4.934, 9.709, 19.139], [2.714, 1.063, 23.648], [10.137, 2.807, 22.759], [2.717, 7.831, 16.561], [6.552, 9.817, 22.106], [8.081, 4.732, 21.745], [2.075, 6.42, 21.814], [7.858, 9.811, 23.828], [10.136, 6.312, 22.762], [10.136, 9.81, 22.77], [5.662, 8.066, 22.729], [0.349, 4.56, 24.535], [3.585, 4.57, 21.793], [3.76, 1.123, 21.785], [6.0, 1.42, 16.14], [8.193, 4.838, 19.64], [6.692, 6.824, 17.37], [5.389, 0.997, 20.037], [9.074, 8.065, 23.471], [1.617, 9.851, 19.815], [2.716, 4.566, 23.647], [9.683, 2.182, 15.875], [7.51, 2.3, 17.392], [2.242, 9.784, 21.832], [0.99, 2.272, 18.232], [3.209, 8.273, 19.726], [2.948, 1.742, 17.748], [6.925, 9.498, 20.012], [0.349, 1.065, 24.544], [10.208, 0.798, 17.339], [5.243, 7.953, 18.12], [7.836, 5.07, 17.51], [1.525, 6.356, 18.421], [1.388, 2.812, 23.695], [0.348, 8.059, 24.542], [1.591, 0.812, 16.315], [3.391, 6.939, 18.134], [9.44, 6.51, 19.51], [10.165, 4.17, 20.065], [2.16, 2.689, 21.902], [8.887, 0.598, 14.255], [2.79, 9.74, 15.531], [-0.024, 7.373, 16.416], [10.245, 7.665, 10.179], [1.318, 8.814, 14.228], [5.788, 4.298, 12.838], [2.347, 9.28, 9.721], [8.852, 0.346, 18.773], [0.446, 9.51, 18.188], [2.286, 4.45, 20.162], [1.814, 3.294, 14.667], [10.085, 4.789, 15.498], [6.337, 8.467, 12.951], [3.052, 3.708, 16.778], [0.94, 10.151, 11.535], [9.525, 10.036, 15.902], [9.161, 9.255, 13.07], [6.57, 7.482, 15.48], [8.981, 8.674, 19.668], [4.487, 8.928, 14.673], [8.192, 8.008, 17.805], [0.239, 8.194, 12.416]]}, "run_times": ["melt and quench of 2 cells with the learned potential PET-MAD, 64 runs (166 atoms): 2,533 to 7,048 s each on 4 vCPUs (AMD EPYC, Intel Xeon).", "r²SCAN relaxation, 128 runs (166 atoms): 292 to 1,799 s each on 16 vCPUs (AMD EPYC, Intel Xeon).", "HSE06 single point, 4 runs (166 atoms): 450 to 884 s each on 16 vCPUs (AMD EPYC, Intel Xeon)."]}